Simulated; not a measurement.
{"formula": "CsSr4(BO3)3", "space_group": "Ama2", "property": "band gap", "method": {"name": "HSE06, without phonons or spin–orbit coupling, but for the values that name the coupling", "program": "dft"}, "values": {"band_gap_eV": 6.34, "gap_type": "direct", "valence_top_at": "Γ", "conduction_bottom_at": "Γ", "least_direct_gap_eV": 6.34, "band_gap_with_spin_orbit_eV": 6.34}, "structure": {"cell": {"a": 11.066, "b": 12.274, "c": 6.943}, "sites": [["Cs", "4b", 0.25, 0.0831, 0.0045], ["Sr", "4a", 0, 0, 0.4838], ["Sr", "4b", 0.25, 0.3513, 0.2608], ["Sr", "8c", 0.03, 0.2863, 0.6309], ["B", "4a", 0, 0, 0.9165], ["B", "4b", 0.25, 0.1254, 0.4512], ["B", "4b", 0.25, 0.3305, 0.8433], ["O", "4a", 0, 0, 0.1145], ["O", "4b", 0.25, 0.0383, 0.5727], ["O", "4b", 0.25, 0.3464, 0.6479], ["O", "8c", 0.0264, 0.4046, 0.3169], ["O", "8c", 0.1414, 0.1704, 0.382], ["O", "8c", 0.1414, 0.3167, 0.9432]], "relaxed_in": "r²SCAN", "starting_structure": "a guess, made by putting other elements into another crystal's structure, and relaxing or resizing it with learned potentials"}, "ground_state": {"method": "r²SCAN", "program": "dft", "energy_above_hull_meV_per_atom": 0, "band_gap_eV": 5.34, "magnetic_order": "none"}, "notes_on_the_results": {"notes": ["Spin–orbit coupling doesn't change the gap in r²SCAN on this structure, and so is taken not to change HSE06's."], "on_the_method": {"known_error": "In our tests on 19 crystals other than halides to which it gave over 6 eV, HSE06 missed the measured gap, mostly an edge of absorption, by 0.65 eV on average, and was usually too narrow."}}, "run_times": {"this_property": ["HSE06 single point with band energies (34 atoms, 18 k-points, bands at 6 k-points): 58 s on 16 vCPUs (Intel Xeon).", "r²SCAN+SOC single point with band energies (34 atoms, 24 k-points, with a search for the band edges over many further k-points): 2.6 min on 16 vCPUs (Intel Xeon).", "Together these used 58 vCPU-minutes.", "Of these, the runs added for a study of the band edges with spin–orbit coupling (methods run: r²SCAN+SOC) used 42 vCPU-minutes.", "A calculation may also rest on runs that weren't added for it."]}}